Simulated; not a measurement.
{"formula": "YAuS2", "space_group": "R-3m", "property": "point defect", "of": {"defect": "interstitial S"}, "method": {"name": "r²SCAN+rVV10 supercell at one k-point, searched from several starting structures in PBEsol, corrected for its size, and set against HSE06's band edges", "program": "VASP 6.6.1, with our DFT code for the band edges and the permittivity, and pydefect 0.10.1 for the correction"}, "notes": ["Charges from +4 to −2 were calculated, in a supercell of 48 atoms whose images lie 11.2 Å apart. There, at one mean-value k-point, away from Γ, VASP relaxed 24 defect structures with PBEsol, and then, with r²SCAN+rVV10, the best at each charge that the defect held. A relaxation stops, often at its first step in the second functional, once it is predicted to gain under 4 meV more in the first or 8 meV in the second, and that gain is counted. One that runs out of steps may have up to 50 meV left. The size correction (after Kumagai and Oba) uses a static permittivity of 9.0 to 10.0 by axis.", "The remaining notes are on the crystal's structure and ground state.", "The gap in r²SCAN+rVV10 is typically 20 to 30% too narrow, by our tests.", "With spin–orbit coupling a gap in r²SCAN+rVV10 is usually too narrow, so it needn't be nearer the real one than the gap without."], "caution": "Some of these results are doubtful; see the notes after them.", "values": {"stable_charges": null, "transition_levels": null, "formation_energy_with_fermi_level_at_valence_band_top_eV": null, "formation_energy_with_fermi_level_in_mid_gap_eV": null}, "structure": {"cell": {"a": 4.06, "c": 22.081}, "sites": [["Y", "3a", 0, 0, 0], ["Au", "3b", 0, 0, 0.5], ["S", "6c", 0, 0, 0.3968]], "relaxed_in": "r²SCAN+rVV10", "starting_structure": "a calculated one from the Alexandria database"}, "ground_state": {"method": "r²SCAN+rVV10", "program": "our DFT code", "energy_above_hull_meV_per_atom": 78, "magnetic_order": "none"}, "notes_on_the_results": {"notes": ["The band edges are HSE06's, by our DFT code, 2.8 eV apart. Aligned by the mean electrostatic potential, HSE06's valence-band top lies 0.41 eV below r²SCAN+rVV10's, and its conduction-band bottom 0.28 eV above r²SCAN+rVV10's, whose gap is 2.06 eV with the supercell's settings. These values leave out spin–orbit coupling, which narrows the ground state's gap by 0.18 eV. Unless it is said below, a deep level stays put while those edges move, so its depth changes by that edge's shift.", "The defect's levels aren't settled, since at a charge of +4 the whole cell rearranged. Started from the same rearrangement, the perfect supercell gains nothing that matters in PBEsol, so the rearrangement is the defect's own, and reaches too far for this cell.", "The study goes on without counting those runs of the defect, so none of the numbers below is settled. As the Fermi level rises through the gap, the defect's charge goes from +2 to 0, then −2. (+2/0) lies 0.09 eV above the valence-band top and 2.67 eV below the conduction-band bottom. It takes more than one electron at once, but there the charge +1 lies 0.05 eV higher, so near that a negative U isn't shown. (0/−2) lies 1.73 eV above the valence-band top and 1.03 eV below the conduction-band bottom. It takes more than one electron at once (negative U), and there the charge −1 lies 0.33 eV higher.", "At a charge of −2, it has 3 Y at 2.70 Å, 3 Au at 2.97 to 3.20 Å and 3 S at 3.03 Å. At a charge of 0, it has 1 S at 2.09 Å and 1 Au at 2.38 Å, and one Au atom has moved 1.6 Å off its site. At a charge of +2, it has 1 S at 2.04 Å and 1 Au at 2.34 Å, and one Au atom has moved 2.0 Å away from it.", "Formation energy, not settled: 0.94 eV with the Fermi level in mid-gap (0.76 eV at the valence-band top and −1.12 eV at the conduction-band bottom), under the conditions of growth that favour the defect most, with a chemical potential, counted from the element at 0 K, of −0.18 eV for S, in equilibrium with elemental Au and solid AuS from our own calculations. Where the energy is below zero, the defect would form until it had moved the Fermi level. These energies put the crystal 78 meV per atom above its competing phases of other formulas, so it is taken as level with them, which narrows the chemical potentials' range or fixes them.", "At a charge of −2 the defect can capture a hole from the valence-band top, which frees 1.40 eV. Its luminescence isn't settled, since its levels aren't, so these numbers are only for information. The atoms then move, by 4.5 amu^½ Å in mass-weighted distance, and give 0.55 eV to phonons, so the emission peaks at 0.85 eV. Of that relaxation, 0.14 eV is the correction for the cell's size, mostly for the ions' polarisation beyond it. The motion and its forces are only those within the cell. By the forces that set off that motion, the phonons' mean energy is 21 meV, and so the Huang–Rhys factor is 26. That makes the band 0.25 eV wide at half its height in the cold, and 0.41 eV at 300 K. The two states' parabolas cross 0.33 eV up, which is the classical barrier to capture without light. Any error in HSE06's gap passes into these energies. This capture is at the level (−1/−2), 1.40 eV above the valence-band top and 1.36 eV below the conduction-band bottom. That isn't among the levels above, since the state at a charge of −1 misses being stable by 0.33 eV where it comes nearest. In that state, with one unpaired electron and 43% of the atoms' spin on one S, it has 1 Au at 2.57 Å, 3 Y at 2.74 to 3.15 Å and 3 S at 2.76 to 3.13 Å.", "At a charge of +4 at least one starting structure didn't settle, or rearranged the whole cell, and is left out. That near the valence-band top, and at so high a charge, (+2/0) may not lie in the gap at all, given the error of the correction for the cell's size. (+2/0) lies inside r²SCAN+rVV10's own valence band, and is in the gap only if it really stays put while that edge moves to HSE06's.", "These further numbers aren't settled. Another state at a charge of +4 isn't counted, since the whole cell rearranged. If it is counted, then by r²SCAN+rVV10's own states, at +4, +3, +2, +1, 0, −1 and −2, the uncounted state at a charge of +4 misses being stable by 1.77 eV.", "Each charge's spin was chosen at a k-point that splits degenerate levels, and in PBEsol unless another came close there, so a higher one may be the true one. Only its likeliest places were calculated, so a lower one may have been missed. At a charge of +2 it has pushed one Au so far that it may have taken that atom's site, and left that atom as the interstitial. The two may then cost less apart. Only the nearest neighbours are listed, so longer bonds may be left out.", "The remaining notes are on the crystal's structure and ground state.", "Another structure of this formula, one built by analogy with a form of YCuS₂, in space group Pnma, lies 37 meV per atom below the crystal."], "on_the_method": {"known_error": "This sort of defect wasn't checked systematically, but donors' levels deeper than 0.1 eV were 0.4 eV from measured ones on average, and anion vacancies' 0.6 eV; formation energies were 0.5 eV off for Schottky and Frenkel pairs, nearly all in halides, and a like calculation of neutral oxygen vacancies was 0.8 eV off."}}, "run_times": {"this_property": ["Our DFT code, r²SCAN single point, 2 runs (4 atoms): 4 s (100 k-points) and 7 s (400 k-points) on 4 vCPUs (AMD EPYC).", "Our DFT code, r²SCAN single point with band energies, 4 runs (4 atoms): from 5 s (100 k-points, bands at 18 k-points) to 7 s (196 k-points, bands at 4 k-points) on 4 vCPUs, summing to 24 s.", "Our DFT code, HSE06 single point with band energies (4 atoms, 100 k-points, bands at 4 k-points): 24 s on 16 vCPUs (Intel Xeon).", "Our DFT code, r²SCAN DFPT Γ-point phonons, permittivity and Born charges with their ground state (4 atoms, 196 k-points, further k-points of its own for the field's response): 47 s on 4 vCPUs (Intel Xeon).", "pydefect, finite-size charge corrections, 36 runs: 1 to 3 s each on 4 vCPUs (AMD EPYC), summing to 79 s.", "Its runs, timed or not, include those on the perfect crystal, and any on an element, but not those behind its hull of competing phases."]}}